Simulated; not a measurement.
{"formula": "RbWOBr4", "space_group": "C2/m", "property": "relaxed structure and formation energy", "method": {"name": "r²SCAN+U+rVV10 (U = 3 eV on W)", "program": "dft", "known_error": "On oxides and halides with a U in our tests, it missed measured formation enthalpies by 0.03 eV per atom and volumes by 2% on average. Its competing phases and elements may have used any of our builds. Put on one zero, their energies agreed within 0.13 meV per atom in nine of ten, but about one magnetic run in fifty ended in another state."}, "notes": ["A learned potential took the relaxation's first steps, and DFT finished it. No distortion of lower symmetry was looked for, except any that an order of spins or orbitals brings, so the crystal may be unstable against one.", "The values with spin–orbit coupling rest on a further run, with no atom moved and the spins started along c. All the others leave it out.", "The hull is built from a list of measured and predicted phases of these elements, in the same method. Most of those were relaxed by a learned potential and then loosely by DFT, which in a few left the potential's cell as it was.", "The energies of the metals with a U, and of O₂, F₂ and Cl₂, each have a shift that is fitted to measured formation enthalpies.", "A label such as Br1 counts that element's sites, in the structure's order.", "The formation energy is relative to bcc Rb, W's fitted energy, O₂'s fitted energy and solid Br₂.", "Our list of phases has no other structure of this formula, so none was compared.", "Its gap is called direct or indirect in the zone of the magnetic cell, which is twice as large as the crystal's primitive cell and folds its bands.", "The formation energy isn't corrected for spin–orbit coupling.", "The magnetic orders were compared without spin–orbit coupling, which is strong on W, and can change which is lowest.", "r²SCAN+U+rVV10 can choose the wrong magnetic order, or give one to a crystal that really has none.", "A U can give moments to a compound with one d electron that really has none, as it does the metal SrVO₃, and VO₂, whose ions really pair."], "caution": "Some of these results are doubtful; see the notes after them.", "structure": {"cell": {"a": 13.301, "b": 3.795, "c": 8.024, "beta": 108.61}, "sites": [["Rb", "2a", 0, 0, 0], ["W", "2d", 0, 0.5, 0.5], ["O", "2c", 0, 0, 0.5], ["Br", "4i", 0.3532, 0, 0.2039], ["Br", "4i", 0.3611, 0, 0.6536]], "relaxed_in": "r²SCAN+U+rVV10 (U = 3 eV on W)", "before_relaxation": {"source": "a calculated one, made by putting other elements into a structure from the Materials Project or the Crystallography Open Database and relaxing it with the learned potential PET-OMat", "space_group": "C2/m", "cell": {"a": 14.397, "b": 3.891, "c": 8.261, "beta": 107.41}, "sites": [["Rb", "2a", 0, 0, 0], ["W", "2d", 0, 0.5, 0.5], ["O", "2c", 0, 0, 0.5], ["Br", "4i", 0.3649, 0, 0.2138], ["Br", "4i", 0.3692, 0, 0.6532]]}}, "values": {"formation_energy_eV_per_atom": -1.322, "energy_above_hull_meV_per_atom": 15, "band_gap_eV": 1.19, "gap_is_direct": false, "least_direct_gap_eV": 1.24, "density_g_per_cm3": 5.23, "volume_Å3_per_atom": 27.42, "magnetic_order": "antiferromagnetic", "kind_of_order_is_decided_in_this_method": true, "net_moment_μB_per_formula_unit": 0.0, "band_gap_with_spin_orbit_eV": 1.18, "dimensions_of_bonding": 2, "is_polar": false, "nearest_neighbours_Å": {"W–O": 1.9, "W–Br": 2.53, "Rb–Br": 3.39}, "neighbours": {"Rb": "8 Br (4 at 3.39 and 4 at 3.48 Å) [RbBr₈ cube]", "W": "2 O at 1.90 Å (180° apart) and 4 Br (2 at 2.53 and 2 at 2.55 Å) [WO₂Br₄ octahedron]", "O": "2 W at 1.90 Å (180° apart)", "Br1": "1 W at 2.55 Å and 2 Rb at 3.48 Å", "Br2": "1 W at 2.53 Å and 2 Rb at 3.39 Å"}, "shortest_distances_of_other_pairs_Å": {"Rb–Rb": 3.8, "W–W": 3.8}, "lowest_mixture_of_other_formulas": [{"formula": "Rb2WBr6", "space_group": "Fm-3m", "share_of_atoms": 0.643, "formation_energy_eV_per_atom": -1.292, "structure_is_from": "the Materials Project"}, {"formula": "WO2Br2", "space_group": "C2/c", "share_of_atoms": 0.357, "formation_energy_eV_per_atom": -1.418, "structure_is_by_analogy": true}], "energy_above_that_mixture_meV_per_atom": 15}, "notes_on_the_results": {"notes": ["Through its 2 O and 4 Br, W shares corners with 2 W (W–O–W 180°). That count leaves out Rb.", "The strongest bonds, judged by their lengths, form layers, and the shortest contact between those is Br–Br at 3.71 Å.", "Occupations of the d shells' natural orbitals, out of 1 for each spin, with U = 3 eV on W: W, majority 0.99, 0.45, 0.40, 0.34, 0.33 and minority 0.44, 0.37, 0.27, 0.26, 0.18.", "The electrons with a U may settle in several states, and this is the lowest that a search found in this cell.", "The gap in r²SCAN+U+rVV10 may be too narrow, but a U on Mo or W can also open a gap in a crystal that is really a metal."]}, "run_times": {"relaxation_and_ground_state": ["r²SCAN+U+rVV10 single point, 11 runs: from 8 s (7 atoms, 60 k-points, light settings) to 15 s (7 atoms, 128 k-points, spin-polarised, light settings) on 4 vCPUs, summing to 2.0 min.", "r²SCAN+U+rVV10 single point, 11 runs (spin-polarised, light settings): from 7 s (7 atoms, 135 k-points) to 20 s (28 atoms, 32 k-points) on 16 vCPUs (AMD EPYC), summing to 1.9 min.", "r²SCAN+U+rVV10 search for the lowest filling of the orbitals, 2 runs (spin-polarised, light settings): 15 s (14 atoms, 12 k-points) and 25 s (7 atoms, 16 k-points) on 4 vCPUs (AMD EPYC).", "r²SCAN+U+rVV10 relaxation, 4 runs (spin-polarised): from 12 s (7 atoms, 60 k-points, 6 steps) to 22 s (14 atoms, 120 k-points, 2 steps) on 16 vCPUs (AMD EPYC), summing to 60 s.", "r²SCAN+U+rVV10 single point with band energies, 4 runs (14 atoms, spin-polarised): from 7 s (24 k-points, bands at 9 k-points) to 23 s (120 k-points, bands at 49 k-points) on 16 vCPUs (AMD EPYC), summing to 61 s.", "r²SCAN+U+rVV10+SOC single point with band energies (14 atoms, 24 k-points, bands at 9 k-points): 15 s on 16 vCPUs (AMD EPYC).", "Together these used 77 vCPU-minutes."]}}